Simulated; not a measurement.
{"conductor": "RuSi (CsCl type)", "space_group": "Pm-3m (221)", "shape": "a free-standing (111) film with both faces ending in Si", "atoms_in_the_bare_cut's_repeat": "Ru10Si11", "nominal_thickness_nm_at_r²SCAN's_lattice": 1.77, "series": ["The (111) films of RuSi (CsCl type) with both faces ending in Si", "Conductors' bare films of about 1.8 nm in thickness"], "about": "The ballistic conductance counts the channels that are open along the current, with the atoms at rest. It's the most that this perfect periodic structure could pass, with ideal contacts, and isn't a resistivity: a real line conducts far less once it's longer than a mean free path, and roughness can scatter its surface's states most.", "method": "Plane-wave PAW DFT in VASP, in r²SCAN, PBEsol, RPBE and PBEsol+SOC, at 450 eV, with the datasets Si and Ru_pv, about 15 Å of vacuum and no dipole correction. The structure is r²SCAN's, and in PBEsol and RPBE it's scaled evenly to that method's own bulk volume, without being relaxed again. PBEsol+SOC adds spin–orbit coupling to PBEsol's converged potential, without further self-consistency. The self-consistent run, which gives the work function, has a Gaussian smearing of 0.06 eV, and k-points that span 60 Å or more. In its fixed potential we took the bands and their slopes at 538 k-points in r²SCAN, on a mesh that is 4 times as fine near the Fermi level. Our own script then continued each level linearly across its cell of that mesh, found the chemical potential at 300 K, and averaged the number of open channels over the electrons' energies. The bulk's values are calculated likewise, along the same direction. The nominal thickness is that of a layer that holds the conductor's atoms at the bulk's mean volume for an atom. The excess energy is at 0 K, over as much of the bulk crystal as its atoms make, with the rest as diamond Si. That is a lower bound, as the conductor may form a richer compound before it can stand beside that element. 1 fΩ m² is 10⁻¹⁵ Ω m², and one quantum is 77.5 µS.", "structure_found_by": "It's a flat cut through the crystal. It keeps r²SCAN's bulk lattice along its plane, in the shortest repeat. PBEsol relaxed all its atoms, both as cut and from a shaken start with no symmetry. The shaken one ended no lower, to within 7 meV, so r²SCAN then relaxed the other. Longer repeats and other packings weren't searched, so it needn't be the lowest form, and a real film might reconstruct or break up. r²SCAN's relaxation has 0.1 eV of smearing, and k-points that span 40 Å or more. With those it also tried a start with parallel moments and one with mixed signs. No moment of 0.1 μB stayed that lowers the cell by 3 meV, so the final runs start with no spin.", "tests": "Our sums gave free electrons' exact conductance within 1% in one, two and three dimensions, but they can miscount at a node or a small gap, usually upwards, unless the mesh there is very fine. Several metals' bulk conductances are within about 1% of those that a second code, our DFT code, gave by another method, and CoSi's and CuAl2's within 3%. A finer mesh moved most tested bulks' by at most about 1%. In seven films, of Cu, Ru, Mo, NiAl, MoP, CoSi and NbAs, a cutoff of 600 eV, 5 Å more vacuum, denser k-points or a finer mesh for the bands moved r²SCAN's conductance by at most 1.1%, its excess energy by 0.4% and its work function by 0.03 eV (0.7%). ", "lab_check": "The conductance hasn't been checked against measurements. The work functions missed our check, on 24 clean faces of ten elements, in films of 1.5 nm or more, against Derry, Kern and Worth's recommended values (as arXiv:1902.07811 quotes them). On average r²SCAN's were 0.28 eV (5.9%) off, PBEsol's 0.20 eV (4.2%) and RPBE's 0.41 eV (8.7%), mostly too low, where our mark was 5%. Their changes between faces were 38 to 43% off, against a mark of 35%, though about 89% had the right sign.", "results": {"r²SCAN": {"ballistic_conductance_along": {"[10-1]": {"in_quanta_of_2e2_over_h_per_nm_of_width": 10.9, "per_area_of_the_cross_section_per_fOhm_m2": 0.477, "the_bulk's_per_fOhm_m2": 0.431, "over_the_bulk's": 1.11, "quanta_with_the_chemical_potential_shifted_by_eV": {"-0.2": 10.7, "-0.1": 11.0, "+0.1": 9.39, "+0.2": 7.77}, "conductivity_over_the_bulk's_if_all_states_had_one_lifetime": 0.86}, "[1-21]": {"in_quanta_of_2e2_over_h_per_nm_of_width": 11.1, "per_area_of_the_cross_section_per_fOhm_m2": 0.485, "the_bulk's_per_fOhm_m2": 0.434, "over_the_bulk's": 1.12, "quanta_with_the_chemical_potential_shifted_by_eV": {"-0.2": 10.8, "-0.1": 11.1, "+0.1": 9.55, "+0.2": 7.96}, "conductivity_over_the_bulk's_if_all_states_had_one_lifetime": 0.86}}, "density_of_states_at_the_chemical_potential_per_eV_and_atom_of_the_conductor": 0.176, "the_bulk's_density_of_states": 0.118, "work_function_eV": 5.05, "excess_energy_eV_per_atom": 0.131, "excess_energy_per_nominal_surface_J_m2": 1.5}, "PBEsol": {"lengths_scaled_by": 0.9982, "ballistic_conductance_along": {"[10-1]": {"in_quanta_of_2e2_over_h_per_nm_of_width": 10.9, "per_area_of_the_cross_section_per_fOhm_m2": 0.481, "the_bulk's_per_fOhm_m2": 0.451, "over_the_bulk's": 1.07, "quanta_with_the_chemical_potential_shifted_by_eV": {"-0.2": 10.6, "-0.1": 11.0, "+0.1": 9.04, "+0.2": 8.04}, "conductivity_over_the_bulk's_if_all_states_had_one_lifetime": 0.822}, "[1-21]": {"in_quanta_of_2e2_over_h_per_nm_of_width": 11.2, "per_area_of_the_cross_section_per_fOhm_m2": 0.491, "the_bulk's_per_fOhm_m2": 0.454, "over_the_bulk's": 1.08, "quanta_with_the_chemical_potential_shifted_by_eV": {"-0.2": 10.8, "-0.1": 11.2, "+0.1": 9.22, "+0.2": 8.27}, "conductivity_over_the_bulk's_if_all_states_had_one_lifetime": 0.822}}, "density_of_states_at_the_chemical_potential_per_eV_and_atom_of_the_conductor": 0.185, "the_bulk's_density_of_states": 0.129, "work_function_eV": 4.99, "excess_energy_eV_per_atom": 0.14, "excess_energy_per_nominal_surface_J_m2": 1.6}, "RPBE": {"lengths_scaled_by": 1.011, "ballistic_conductance_along": {"[10-1]": {"in_quanta_of_2e2_over_h_per_nm_of_width": 10.8, "per_area_of_the_cross_section_per_fOhm_m2": 0.47, "the_bulk's_per_fOhm_m2": 0.441, "over_the_bulk's": 1.07, "quanta_with_the_chemical_potential_shifted_by_eV": {"-0.2": 10.6, "-0.1": 11.2, "+0.1": 8.53, "+0.2": 8.14}, "conductivity_over_the_bulk's_if_all_states_had_one_lifetime": 0.799}, "[1-21]": {"in_quanta_of_2e2_over_h_per_nm_of_width": 11.0, "per_area_of_the_cross_section_per_fOhm_m2": 0.479, "the_bulk's_per_fOhm_m2": 0.444, "over_the_bulk's": 1.08, "quanta_with_the_chemical_potential_shifted_by_eV": {"-0.2": 10.9, "-0.1": 11.5, "+0.1": 8.7, "+0.2": 8.37}, "conductivity_over_the_bulk's_if_all_states_had_one_lifetime": 0.799}}, "density_of_states_at_the_chemical_potential_per_eV_and_atom_of_the_conductor": 0.205, "the_bulk's_density_of_states": 0.135, "work_function_eV": 4.87, "excess_energy_eV_per_atom": 0.114, "excess_energy_per_nominal_surface_J_m2": 1.28}, "PBEsol+SOC": {"lengths_scaled_by": 0.9982, "ballistic_conductance_along": {"[10-1]": {"in_quanta_of_2e2_over_h_per_nm_of_width": 10.1, "per_area_of_the_cross_section_per_fOhm_m2": 0.443, "the_bulk's_per_fOhm_m2": 0.431, "over_the_bulk's": 1.03, "quanta_with_the_chemical_potential_shifted_by_eV": {"-0.2": 10.2, "-0.1": 10.2, "+0.1": 8.62, "+0.2": 7.6}, "conductivity_over_the_bulk's_if_all_states_had_one_lifetime": 0.774}, "[1-21]": {"in_quanta_of_2e2_over_h_per_nm_of_width": 10.3, "per_area_of_the_cross_section_per_fOhm_m2": 0.452, "the_bulk's_per_fOhm_m2": 0.434, "over_the_bulk's": 1.04, "quanta_with_the_chemical_potential_shifted_by_eV": {"-0.2": 10.4, "-0.1": 10.4, "+0.1": 8.78, "+0.2": 7.83}, "conductivity_over_the_bulk's_if_all_states_had_one_lifetime": 0.774}}, "density_of_states_at_the_chemical_potential_per_eV_and_atom_of_the_conductor": 0.18, "the_bulk's_density_of_states": 0.129}}, "agreement_on_the_conductance_per_area": {"[10-1]": {"range_across_methods_as_percent_of_their_mean": 8, "it_is": "within 3% of the bulk's in at least one method"}, "[1-21]": {"range_across_methods_as_percent_of_their_mean": 8, "it_is": "above the bulk's in every method"}}, "inside_the_film": {"about": "In r²SCAN. The shares of the conductance along [10-1] weigh each state by its projections on the atoms' spheres, which favour d orbitals.", "layers": 21, "spacings_of_the_top_layers_in_the_bulk_and_here_A": [[0.842, 0.833], [0.842, 0.545], [0.842, 1.109]], "percent_of_the_conductance_by_layer_from_the_top": [["Si", 2.0], ["Ru", 10.2], ["Si", 1.9], ["Ru", 7.9], ["Si", 1.6], ["Ru", 6.7], ["Si", 2.3], ["Ru", 6.8], ["Si", 2.1], ["Ru", 7.3], ["Si", 2.1], ["Ru", 7.3], ["Si", 2.1], ["Ru", 6.8], ["Si", 2.3], ["Ru", 6.7], ["Si", 1.6], ["Ru", 7.9], ["Si", 1.9], ["Ru", 10.2], ["Si", 2.0]]}, "structure_in_r²SCAN": {"repeat_A": [[4.1235, 0.0, 0.0], [2.0618, 3.5711, 0.0]], "currents'_directions": {"[10-1]": [1.0, 0.0, 0.0], "[1-21]": [0.0, -1.0, 0.0]}, "atoms_A": [["Si", 2.062, 1.19, 7.575], ["Ru", 4.124, 2.381, 8.408], ["Si", 0.0, 0.0, 8.953], ["Ru", 2.062, 1.19, 10.062], ["Si", 4.124, 2.381, 10.824], ["Ru", 0.0, 0.0, 11.735], ["Si", 2.062, 1.19, 12.538], ["Ru", 4.124, 2.381, 13.404], ["Si", 0.0, 0.0, 14.206], ["Ru", 2.062, 1.19, 15.068], ["Si", 4.124, 2.381, 15.9], ["Ru", 0.0, 0.0, 16.732], ["Si", 2.062, 1.19, 17.594], ["Ru", 4.124, 2.381, 18.396], ["Si", 0.0, 0.0, 19.262], ["Ru", 2.062, 1.19, 20.065], ["Si", 4.124, 2.381, 20.976], ["Ru", 0.0, 0.0, 21.738], ["Si", 2.062, 1.19, 22.847], ["Ru", 4.124, 2.381, 23.392], ["Si", 0.0, 0.0, 24.225]]}, "run_times": ["r²SCAN relaxation of a bulk crystal, in VASP, 4 runs (2 atoms): 12 to 34 s each on 16 vCPUs (AMD EPYC, Intel Xeon).", "r²SCAN bands of a bulk crystal, in VASP (2 atoms): 191 s on 16 vCPUs (AMD EPYC).", "PBEsol relaxation of a bulk crystal, in VASP, 4 runs (2 atoms): 5 to 14 s each on 16 vCPUs (Intel Xeon).", "PBEsol bands of a bulk crystal, in VASP (2 atoms): 105 s on 16 vCPUs (Intel Xeon).", "RPBE relaxation of a bulk crystal, in VASP, 4 runs (2 atoms): 9 to 12 s each on 16 vCPUs (AMD EPYC, Intel Xeon).", "RPBE bands of a bulk crystal, in VASP (2 atoms): 84 s on 16 vCPUs (Intel Xeon).", "PBEsol bands with spin–orbit coupling of a bulk crystal, in VASP (2 atoms): 659 s on 16 vCPUs (AMD EPYC).", "PBEsol relaxation of a film, in VASP, 2 runs (21 atoms): 430 to 2,094 s each on 16 vCPUs (AMD EPYC).", "r²SCAN relaxation of a film, in VASP (21 atoms): 1,141 s on 16 vCPUs (AMD EPYC).", "r²SCAN single point of a film, in VASP, 2 runs (21 atoms): 898 to 994 s each on 16 vCPUs (AMD EPYC).", "r²SCAN bands of a film, in VASP (21 atoms): 7,635 s on 16 vCPUs (AMD EPYC).", "r²SCAN single point of a bulk crystal, in VASP, 2 runs (2 atoms): 27 to 74 s each on 16 vCPUs (AMD EPYC, Intel Xeon).", "PBEsol bands of a film, in VASP (21 atoms): 4,598 s on 16 vCPUs (AMD EPYC).", "PBEsol single point of a bulk crystal, in VASP, 2 runs (2 atoms): 9 to 29 s each on 16 vCPUs (AMD EPYC, Intel Xeon).", "RPBE bands of a film, in VASP (21 atoms): 4,657 s on 16 vCPUs (Intel Xeon).", "RPBE single point of a bulk crystal, in VASP, 2 runs (2 atoms): 9 to 19 s each on 16 vCPUs (AMD EPYC).", "PBEsol bands with spin–orbit coupling of a film, in VASP (21 atoms): 25,620 s on 16 vCPUs (AMD EPYC)."]}